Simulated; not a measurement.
{"formula": "CaAg2Ge", "space_group": "Cmc2_1", "property": "electric field gradients and quadrupole couplings", "method": {"name": "r²SCAN", "program": "dft", "known_error": "In our tests on 74 crystals, 83 quadrupole couplings of various elements lay typically 10% from the measured ones, and within 25% four times in five, though small ones can be far off."}, "notes": ["The gradients are for atoms at rest. Vzz is the tensor's principal value of largest size. A coupling is the size of eQVzz/h, for the isotope's tabulated quadrupole moment Q (Stone, IAEA, INDC(NDS)-0833, 2021). A site's number counts its element's sites in the structure's order."], "caution": "Some of these results are doubtful; see the notes after them.", "values": {"sites": {"Ca": {"Vzz_1e21_V_per_m2": 1.19, "asymmetry": 0.16, "Vzz_axis": "along c", "isotope": "43Ca", "quadrupole_coupling_size_MHz": 1.18, "highest_NQR_line_MHz": 0.252}, "Ag1": {"Vzz_1e21_V_per_m2": 12.3, "asymmetry": 0.17}, "Ag2": {"Vzz_1e21_V_per_m2": -9.28, "asymmetry": 0.34}, "Ge": {"Vzz_1e21_V_per_m2": -4.6, "asymmetry": 0.91, "isotope": "73Ge", "quadrupole_coupling_size_MHz": 21.8, "highest_NQR_line_MHz": 3.38}}}, "structure": {"cell": {"a": 4.539, "b": 10.232, "c": 7.103}, "sites": [["Ca", "4a", 0, 0.0864, 0], ["Ag", "4a", 0, 0.2101, 0.4745], ["Ag", "4a", 0, 0.3916, 0.1687], ["Ge", "4a", 0, 0.3626, 0.7912]], "relaxed_in": "r²SCAN", "starting_structure": "a calculated one from the Alexandria database"}, "ground_state": {"method": "r²SCAN", "program": "dft", "energy_above_hull_meV_per_atom": 86, "magnetic_order": "none"}, "notes_on_the_results": {"notes": ["At Ag1, Ag2 and Ge, a coarser mesh of k-points may change the gradient by up to a quarter, or by 0.04 × 10²¹ V/m² where it is small.", "Where the asymmetry is near 1, Vzz's sign and axis say little."]}, "run_times": {"this_property": ["r²SCAN single point with electric field gradients, 2 runs (8 atoms): 29 s (1,344 k-points) and 49 s (2,304 k-points) on 16 vCPUs (Intel Xeon)."]}}